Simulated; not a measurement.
{"material": "amorphous SiO₂/largely crystalline HfO₂ with an oxide layer of 75% Sr and 25% Eu", "family": "dipole layers between amorphous silica and largely crystalline hafnia", "design": {"dopant": "Eu", "codopant": "Sr", "share": 75}, "added_cations_1e14_per_cm2": {"Eu": 1.81, "Sr": 5.44}, "method": "Learned potentials made this structure. NEP89 quenched the two films, and PET-MAD relaxed them, and then, with every mass set to 25 u, melted the middle of the stack at 5000 K, held it at 3200 K for 4.5 ps, cooled it to 1400 K in 9 ps and then to 100 K, and relaxed it. r²SCAN in VASP at 420 eV (PAW, Γ point, dipole correction) then relaxed it for up to 12 steps, towards 0.12 eV/Å. Atoms tagged 0 stayed where the potentials put them, and those tagged 2 moved as one body. A threshold shift is the vacuum step of a blank, which is the same stack with a layer of HfO₂, less this stack's. The learned potential is poor for open 4f shells, so it melted Y in place of Eu, and only the DFT relaxation tells the two apart. There Eu is trivalent, with its 4f electrons held in the core, so their levels are left out of the gap. Our DFT code has no PAW file of Eu, Gd or Yb with 4f in the core, so VASP calculated these cells. The undoped ones are our DFT code's.", "check_against_measurements": "This method missed its check: for six elements, differences between mean shifts were 0.32 V off, where 0.25 was allowed and predicting no change gives 0.44. That supports a large change's direction, and not its size. The other quantities are unchecked. No measured shift was compared for Eu. Measured with Sr alone, in other stacks: the most negative of five caps of unknown dose (Kirsch et al., Applied Physics Letters, 2008), whose shifts were 0.25 to 0.6 V in size (Sivasubramani et al., VLSI Symposium 2007).", "limits": "There is no silicon channel, gate metal or fixed charge, and the layer was put at the interface by hand. The potentials have no explicit long-range electrostatics. PET-MAD's energies favour large dipoles more than r²SCAN's do, so it probably exaggerates differences between layers. The slab's free faces can set its gap. The melt's height is fixed by an assumed volume for each oxide, which the added thickness mostly repeats.", "note": "This is one small glass. Its step scatters from glass to glass by 0.6 to 1.2 V, depending on the layer, so only the mean of many is a prediction. A state's shares are of its weight inside VASP's PAW spheres, and another division would give other shares.", "zero_of_the_shifts": "The blank only adds HfO₂ to HfO₂, which should shift nothing, yet its vacuum step lies 0.26 ± 0.05 V from that of the stack with no layer, for an unknown cause. So the zero of these shifts is unsure by about that much, and those from the blank were mostly more negative than the measured ones.", "threshold_shift_of_all_cells_V": {"mean": -1.008, "standard_error": 0.083, "cells": 128, "mean_from_the_stack_with_no_layer": -0.743}, "r2SCAN": {"vacuum_step_hafnia_less_silica_eV": 0.429, "slab_gap_eV": 3.568, "highest_filled_state_shares": {"O": 0.92, "Si": 0.0, "Hf": 0.07, "Sr": 0.0, "Eu": 0.01}, "lowest_empty_state_shares": {"O": 0.57, "Si": 0.34, "Hf": 0.03, "Sr": 0.06, "Eu": 0.01}, "threshold_shift_V": -2.131, "largest_force_left_eV_per_angstrom": 0.082, "dopants": {"Eu": {"effective_coordination_number": 5.84, "oxygen_bond_angstrom": 2.326, "share_of_its_oxygens_on_Si": 0.42, "share_of_its_oxygens_on_Hf": 0.83}, "Sr": {"effective_coordination_number": 5.17, "oxygen_bond_angstrom": 2.543, "share_of_its_oxygens_on_Si": 0.56, "share_of_its_oxygens_on_Hf": 0.6}}, "Si_O_Si_bridges": 41, "oxygens_on_one_Si": 14, "O_O_bonds": 0}, "structure_from_the_learned_potentials": {"cell_angstrom": [10.5, 10.5, 29.0], "elements": "O O O O O Si Si Si Si O Si Si O O O O O O O O Si Si O O Si Si O O O O Si O O Si Si O O Si O O Si Si Si Si O Si O O O O O O Si Si O O O Si O O O O O Si O O O O O Si O O Hf O Hf Hf Hf Hf O O O O O O O O O O O Hf O O O O O O O O O O O O O O Hf Hf Hf O O O O O Hf Hf Hf O O O O O Hf Hf Hf Hf Hf Hf O Hf O Hf Hf O O O O O Hf Hf O O Hf O O O O Sr O Sr O Sr O Eu Sr O O O Sr O Eu Sr O", "tags": "01101001111001001110010101100011110000111111101110000111000000000011100122111121112121122122212112121221121221212121121212212222112211112122211211111111111111111", "positions_angstrom": [[1.5, 6.109, 8.617], [10.425, 0.842, 12.269], [8.785, 9.33, 11.891], [9.453, 1.032, 5.29], [5.007, 5.347, 12.484], [4.208, 8.184, 6.295], [9.647, 2.476, 6.085], [5.206, 4.273, 11.312], [9.346, 6.734, 16.888], [3.648, 9.316, 10.43], [7.458, 3.812, 9.486], [3.072, 6.487, 8.484], [7.533, 4.379, 7.986], [9.801, 4.945, 12.322], [8.498, 3.562, 5.672], [2.8, 2.696, 7.609], [2.408, 1.734, 10.011], [1.065, 3.963, 10.57], [2.814, 7.623, 12.23], [9.347, 2.106, 7.648], [7.524, 4.675, 6.4], [10.08, 4.625, 10.797], [7.769, 8.031, 7.729], [2.549, 2.98, 12.582], [6.704, 9.218, 7.759], [0.236, 7.041, 8.99], [5.385, 7.774, 11.655], [3.265, 4.152, 5.525], [8.193, 6.123, 6.015], [9.105, 8.671, 5.489], [2.413, 3.139, 10.937], [2.992, 6.775, 16.191], [9.173, 0.503, 9.814], [6.517, 1.744, 11.194], [9.963, 10.041, 5.801], [0.976, 9.902, 5.282], [5.645, 8.907, 6.574], [2.952, 1.328, 8.474], [5.549, 0.452, 11.107], [1.984, 5.288, 13.882], [5.627, 6.793, 12.987], [3.866, 7.803, 11.065], [9.107, 0.384, 11.498], [2.604, 3.756, 14.062], [9.79, 5.993, 9.882], [2.338, 2.895, 6.052], [4.708, 7.194, 14.242], [3.752, 6.686, 9.931], [6.422, 4.818, 10.32], [3.351, 7.867, 7.648], [0.69, 3.065, 5.92], [9.98, 10.101, 7.424], [4.397, 5.188, 6.163], [4.9, 10.191, 9.858], [5.972, 9.127, 9.222], [3.812, 3.915, 10.544], [5.934, 4.643, 5.96], [2.359, 10.478, 5.897], [3.961, 5.355, 7.731], [3.424, 9.337, 5.475], [2.252, 0.192, 7.529], [2.692, 1.472, 5.302], [4.458, 0.77, 8.737], [8.807, 7.499, 6.622], [10.143, 7.243, 7.485], [4.354, 6.725, 5.548], [0.458, 8.318, 9.857], [8.902, 3.677, 10.179], [6.773, 2.345, 9.687], [9.003, 0.622, 8.205], [7.481, 0.161, 7.775], [0.304, 7.179, 17.529], [3.962, 4.991, 23.289], [5.112, 3.24, 23.714], [4.517, 8.227, 19.642], [5.24, 1.266, 19.541], [2.579, 7.25, 14.291], [7.641, 8.257, 19.624], [10.361, 3.25, 23.718], [1.327, 8.744, 14.244], [2.646, 8.458, 18.493], [1.619, 3.628, 20.081], [2.669, 3.248, 23.665], [5.977, 0.927, 17.741], [5.432, 4.992, 21.9], [3.933, 3.66, 14.961], [1.084, 4.665, 17.577], [5.431, 8.493, 21.898], [10.358, 10.249, 23.713], [7.316, 10.015, 17.233], [7.916, 10.248, 23.663], [7.958, 8.497, 21.706], [5.432, 1.495, 21.895], [9.233, 7.12, 19.631], [2.667, 10.245, 23.66], [7.014, 10.135, 15.38], [3.938, 10.226, 19.646], [2.711, 1.5, 21.706], [8.718, 1.073, 17.31], [2.709, 8.499, 21.701], [3.463, 2.13, 18.738], [5.109, 10.244, 23.71], [5.106, 6.742, 23.713], [5.978, 8.568, 18.209], [2.274, 6.357, 17.972], [1.297, 10.25, 22.188], [2.41, 0.152, 18.292], [7.96, 4.996, 21.708], [10.357, 6.746, 23.714], [0.596, 9.89, 17.614], [7.915, 6.75, 23.664], [9.244, 3.119, 15.437], [6.55, 3.244, 22.188], [9.946, 1.076, 18.961], [1.3, 3.25, 22.19], [8.805, 5.316, 17.55], [9.174, 2.957, 19.084], [7.961, 1.499, 21.707], [6.524, 10.169, 20.142], [7.919, 3.247, 23.665], [3.622, 4.191, 19.876], [3.959, 8.493, 23.286], [9.21, 8.497, 23.291], [2.325, 3.062, 17.11], [6.546, 6.744, 22.189], [9.213, 4.996, 23.292], [2.665, 6.749, 23.656], [3.965, 1.494, 23.289], [3.571, 4.539, 17.828], [8.342, 3.254, 17.12], [6.548, 10.245, 22.188], [0.181, 8.499, 21.901], [1.028, 10.348, 20.004], [0.963, 1.837, 17.912], [1.204, 6.693, 19.962], [5.416, 3.227, 20.107], [9.213, 1.499, 23.292], [0.314, 8.472, 19.198], [0.183, 1.502, 21.902], [2.71, 4.994, 21.704], [1.295, 6.748, 22.185], [7.2, 6.835, 13.163], [2.913, 0.979, 16.457], [0.181, 4.998, 21.899], [3.801, 6.3, 19.446], [5.222, 5.482, 16.225], [8.338, 8.036, 17.036], [5.335, 1.65, 15.506], [1.474, 3.066, 15.051], [8.503, 8.486, 14.265], [5.746, 2.903, 12.031], [10.249, 4.63, 14.39], [1.27, 9.489, 11.707], [9.022, 9.732, 19.202], [6.238, 6.97, 20.166], [9.576, 6.476, 15.299], [0.641, 0.588, 15.396], [7.845, 1.333, 11.959], [10.219, 4.938, 19.493], [7.842, 7.489, 10.752], [6.529, 3.504, 16.568]]}, "structure_after_r2SCAN": {"cell_angstrom": [10.5, 10.5, 29.0], "elements": "O O O O O Si Si Si Si O Si Si O O O O O O O O Si Si O O Si Si O O O O Si O O Si Si O O Si O O Si Si Si Si O Si O O O O O O Si Si O O O Si O O O O O Si O O O O O Si O O Hf O Hf Hf Hf Hf O O O O O O O O O O O Hf O O O O O O O O O O O O O O Hf Hf Hf O O O O O Hf Hf Hf O O O O O Hf Hf Hf Hf Hf Hf O Hf O Hf Hf O O O O O Hf Hf O O Hf O O O O Sr O Sr O Sr O Eu Sr O O O Sr O Eu Sr O", "tags": "01101001111001001110010101100011110000111111101110000111000000000011100122111121112121122122212112121221121221212121121212212222112211112122211211111111111111111", "positions_angstrom": [[1.5, 6.109, 8.617], [10.316, 0.872, 12.306], [8.661, 9.39, 11.856], [9.453, 1.032, 5.29], [4.877, 5.398, 12.36], [4.208, 8.184, 6.295], [9.647, 2.476, 6.085], [5.08, 4.291, 11.234], [8.978, 6.753, 16.683], [3.586, 9.311, 10.344], [7.355, 3.772, 9.463], [3.072, 6.487, 8.484], [7.533, 4.379, 7.986], [9.686, 5.046, 12.176], [8.498, 3.562, 5.672], [2.8, 2.696, 7.609], [2.354, 1.698, 9.977], [0.938, 3.873, 10.46], [2.717, 7.617, 12.105], [9.347, 2.106, 7.648], [7.524, 4.675, 6.4], [9.965, 4.532, 10.707], [7.769, 8.031, 7.729], [2.41, 2.981, 12.482], [6.704, 9.218, 7.759], [0.153, 6.919, 8.982], [5.332, 7.841, 11.632], [3.265, 4.152, 5.525], [8.193, 6.123, 6.015], [9.105, 8.671, 5.489], [2.312, 3.121, 10.861], [2.758, 6.782, 16.014], [9.172, 0.534, 9.81], [6.406, 1.758, 11.165], [9.963, 10.041, 5.801], [0.976, 9.902, 5.282], [5.645, 8.907, 6.574], [2.952, 1.328, 8.474], [5.482, 0.431, 11.116], [1.776, 5.348, 13.691], [5.528, 6.804, 12.929], [3.833, 7.822, 11.016], [9.015, 0.434, 11.49], [2.422, 3.84, 13.919], [9.685, 5.768, 9.641], [2.338, 2.895, 6.052], [4.578, 7.206, 14.158], [3.783, 6.68, 9.9], [6.318, 4.798, 10.249], [3.351, 7.867, 7.648], [0.69, 3.065, 5.92], [9.98, 10.101, 7.424], [4.397, 5.188, 6.163], [4.873, 10.17, 9.847], [5.956, 9.131, 9.205], [3.692, 3.923, 10.453], [5.934, 4.643, 5.96], [2.359, 10.478, 5.897], [3.961, 5.355, 7.731], [3.424, 9.337, 5.475], [2.252, 0.192, 7.529], [2.692, 1.472, 5.302], [4.458, 0.77, 8.737], [8.807, 7.499, 6.622], [10.143, 7.243, 7.485], [4.354, 6.725, 5.548], [0.141, 8.124, 9.979], [8.762, 3.552, 10.206], [6.636, 2.317, 9.632], [9.003, 0.622, 8.205], [7.481, 0.161, 7.775], [-0.046, 7.165, 17.29], [3.667, 4.972, 22.906], [4.817, 3.221, 23.33], [4.155, 8.236, 19.336], [4.847, 1.255, 19.24], [2.442, 7.257, 14.14], [7.313, 8.224, 19.216], [10.067, 3.231, 23.334], [1.197, 8.731, 14.05], [2.279, 8.44, 18.198], [1.35, 3.65, 19.654], [2.375, 3.229, 23.281], [5.506, 0.942, 17.41], [5.137, 4.972, 21.516], [3.792, 3.812, 14.718], [0.698, 4.698, 17.164], [5.136, 8.474, 21.514], [10.063, 10.23, 23.329], [6.81, 10.049, 16.97], [7.621, 10.228, 23.28], [7.663, 8.478, 21.322], [5.138, 1.475, 21.512], [8.891, 7.078, 19.308], [2.372, 10.226, 23.277], [6.58, 10.152, 15.115], [3.573, 10.202, 19.324], [2.416, 1.481, 21.322], [8.288, 1.007, 17.111], [2.414, 8.479, 21.317], [3.126, 2.109, 18.468], [4.814, 10.224, 23.327], [4.812, 6.722, 23.329], [5.54, 8.56, 17.856], [1.919, 6.336, 17.722], [1.002, 10.23, 21.804], [2.044, 0.103, 17.967], [7.665, 4.976, 21.325], [10.063, 6.727, 23.33], [0.211, 9.87, 17.335], [7.62, 6.731, 23.28], [9.059, 2.971, 15.227], [6.256, 3.225, 21.805], [9.575, 1.011, 18.725], [1.005, 3.231, 21.806], [8.426, 5.276, 17.197], [8.815, 2.906, 18.79], [7.667, 1.48, 21.324], [6.191, 10.159, 19.738], [7.624, 3.228, 23.281], [3.362, 4.207, 19.578], [3.665, 8.474, 22.903], [8.915, 8.477, 22.908], [1.924, 3.047, 16.988], [6.251, 6.724, 21.805], [8.918, 4.977, 22.909], [2.371, 6.729, 23.273], [3.67, 1.474, 22.905], [3.199, 4.534, 17.575], [8.03, 3.154, 16.848], [6.253, 10.226, 21.804], [-0.114, 8.479, 21.518], [0.731, 10.345, 19.686], [0.567, 1.794, 17.67], [0.895, 6.685, 19.658], [5.151, 3.217, 19.734], [8.919, 1.48, 22.909], [-0.018, 8.467, 18.937], [-0.112, 1.483, 21.518], [2.416, 4.974, 21.32], [1.0, 6.728, 21.801], [7.1, 6.795, 13.101], [2.537, 1.012, 16.189], [-0.114, 4.978, 21.516], [3.486, 6.302, 19.144], [5.013, 5.519, 16.192], [7.934, 8.028, 16.91], [4.922, 1.692, 15.196], [1.296, 3.131, 14.884], [8.228, 8.609, 14.177], [5.603, 2.917, 11.966], [10.018, 4.693, 14.348], [1.126, 9.452, 11.672], [8.747, 9.684, 19.042], [5.932, 6.953, 19.794], [9.219, 6.601, 15.087], [0.264, 0.771, 15.09], [7.759, 1.401, 11.912], [9.805, 4.93, 19.202], [7.986, 7.366, 10.824], [6.254, 3.45, 16.26]]}, "run_times": ["melt and quench of 2 cells with the learned potential PET-MAD, 64 runs (161 atoms): 1,931 to 5,747 s each on 4 vCPUs (AMD EPYC, Intel Xeon).", "r²SCAN relaxation in VASP, 128 runs (161 atoms): 1,063 to 5,224 s each on 16 vCPUs (AMD EPYC, Intel Xeon).", "HSE06 single point in VASP, 4 runs (161 atoms): 1,303 to 2,457 s each on 16 vCPUs (AMD EPYC, Intel Xeon)."]}